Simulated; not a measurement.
{"formula": "Sc6C2Sb3", "space_group": "I4/mmm", "property": "orbital make-up of the electronic states", "method": {"name": "r²SCAN, with Löwdin's projections of the states", "program": "our DFT code", "known_error": "In our tests on 61 crystals, our DFT code and VASP agreed within 0.05 eV on a centre and 1 point on a share nine times in ten, but another choice of orbitals often changes a share by 10 to 60% of itself, and typically moves a centre by 0.1 eV, or by 0.3 for an early metal's d and 0.7 for a metal's p."}, "notes": ["Our DFT code projects the states on free atoms' orbitals, made orthogonal by Löwdin's method, and our own script averages over energy, so counts and shares are approximate.", "A shell's centre is the mean energy of the middle 80% of its filled states, over all its element's atoms, and its marks are the means around their 10% and 90% points. Its count includes its share of the bonds, so a formally empty shell has one too.", "Energies are from the Fermi level, and states are counted down to −17 eV. A shell may have gaps between its marks, so its centre is a mean and needn't be a level. Weight in a distant band can pull a mark far out, and the centre too.", "Densities of states are of both spins, and are converged to about 5%, except beside narrow peaks and in dips. Those at the Fermi level are averaged over about 0.1 eV, so beside a steep edge they take in its tail.", "The rest of the states lies in shells that aren't named, such as most elements' outer s, or in no orbital, as between the atoms. Most metals' empty p shells aren't projected on, so their neighbours' counts and shares take in part of that weight.", "The d shell of Sc is wide enough to take in part of the neighbours' states, so its weight in the filled states and at the Fermi level can be too high.", "These states are calculated without spin–orbit coupling, which would split Sb 5p."], "values": {"filled_shells": {"Sc 3d": {"electrons_per_atom": 1.8, "centre_eV": null, "lower_mark_eV": null, "upper_mark_eV": -0.8}, "C 2p": {"electrons_per_atom": 3.5, "centre_eV": -2.54, "lower_mark_eV": -4.2, "upper_mark_eV": -1.4}, "Sb 5s": {"electrons_per_atom": 1.6, "centre_eV": -9.94, "lower_mark_eV": -10.6, "upper_mark_eV": -8.9}, "Sb 5p": {"electrons_per_atom": 4.1, "centre_eV": -3.17, "lower_mark_eV": -4.6, "upper_mark_eV": -1.9}}, "states_at_the_fermi_level_per_eV_per_atom": 0.36, "mean_states_per_eV_per_atom_in_ranges_from_the_fermi_level": {"−1.5 to 0 eV": 0.21, "−0.3 to 0 eV": 0.27, "0 to 0.3 eV": 0.4, "0 to 1.5 eV": 0.84}, "shares_at_the_fermi_level_percent": {"Sc 3d": 83, "Sb 5p": 6, "C 2p": 4, "the rest": 7}, "states_at_the_fermi_level_per_eV_per_atom_of_its_element": {"Sc 3d": 0.54, "C 2p": 0.077, "Sb 5s": 0.005, "Sb 5p": 0.083}}, "structure": {"cell": {"a": 4.427, "c": 23.513}, "sites": [["Sc", "4e", 0, 0, 0.3105], ["Sc", "8g", 0, 0.5, 0.0857], ["C", "4e", 0, 0, 0.3998], ["Sb", "2a", 0, 0, 0], ["Sb", "4e", 0, 0, 0.1819]], "relaxed_in": "r²SCAN", "starting_structure": "a calculated one from the Alexandria database"}, "ground_state": {"method": "r²SCAN", "program": "our DFT code", "energy_above_hull_meV_per_atom": 34, "magnetic_order": "none"}, "notes_on_the_results": {"notes": ["Part of Sc 3d lies far down, among the s bands, which pull its lower mark down to −7.5 eV, and can pull its centre too, which comes out at −2.76 eV, so neither is given as a value.", "Within 1.5 eV of the Fermi level the density of states, per eV and atom and averaged over about 0.1 eV, is highest (1.37) at +1.25 eV. Within 1.5 eV of the Fermi level it is lowest (0.053) at −0.45 eV."]}, "run_times": {"this_property": ["Our DFT code, r²SCAN single point with density of states (11 atoms, 8×8×8 k-mesh, 15×15×15 k-mesh for the density of states): 30 s on 16 vCPUs (AMD EPYC)."]}}